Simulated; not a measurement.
{"material": "amorphous C₆₂Si₃₈ at 2.567 g/cm³", "family": "covalent amorphous films", "design": {"base": "C", "second": "Si", "second_percent": 38, "third": null, "third_percent": 0, "fourth": null, "fourth_percent": 0, "packing": 95}, "nominal_atomic_percent": {"C": 62.0, "Si": 38.0}, "method": "One cell of this glass, which learned potentials quenched from the melt and DFT then relaxed. One cell's values scatter about the glass's. Springs hindered gas molecules from forming while it was hot, and where there is Si they also hinder any O from bonding to C or H. The density is an input. So fast a quench leaves far more dangling bonds than a real film has, and the composition may really crystallise or unmix. VASP then calculated the cells in r²SCAN+rVV10 at one k-point, without spin. A cell counts as relaxed if no force is over 0.15 eV/Å. A learned potential proposes how the ions follow a strain or a field, and directions in which it slides are pinned. That can leave one cell's modulus a fifth too high. The moduli are Voigt's averages, an upper bound. Neighbours are counted within 0.4 Å of the sum of their covalent radii but not across four-membered rings, and their means are over the atoms other than hydrogen. The mean bond length averages each kind of bond's median, and leaves out bonds to hydrogen. The formation energy is from the elements' crystals and molecules, whose runs had their own cutoff and k-meshes, with no correction. The electrons' responses are plain r²SCAN's. The spectrum is of independent electrons on a finer mesh, with the empty bands raised by HSE06's shift. The index is at 633 nm, from ε∞ in a finite field, with that spectrum's dispersion. A defect's absorption can pull a cell's index below √ε∞.", "check_against_measurements": {"summary": "Against measurements on deposited films, at their measured densities, this method's mean error, and its root-mean-square error in a change, were: Young's modulus 15% high and 31% (9 cases, and 4 with no value); index 31% high and 76% (10 cases, and 7 with no value); dielectric constant κ 4% low and 23% (13 cases, and 1 with no value). Over amorphous materials of all sorts, they were 1% high and 2% for 50 bond lengths, and 1% high and 13% for 53 coordination numbers. The index did no better than predicting no change. No formation energy or thermal conductivity was compared.", "properties": {"Young's modulus": {"bar": "missed, with an error in a change of 31%, against a bar of 22% and 143% for predicting no change", "least_change_taken_as_resolved": "37%"}, "dielectric constant κ": {"bar": "missed, with an error in a change of 23%, against a bar of 15% and 40% for predicting no change", "least_change_taken_as_resolved": "27%"}, "mean bond length": {"bar": "missed, with an error in a change of 2.7% among films, against a bar of 2% and 22% for predicting no change", "least_change_taken_as_resolved": "4%"}, "mean coordination number": {"bar": "missed, with an error in a change of 13% (15% among films), against a bar of 10% and 69% for predicting no change", "least_change_taken_as_resolved": "17%"}}, "failed": {"refractive index": "an error in a change of 76%, against a bar of 3.5% and 18% for predicting no change"}}, "atoms_in_the_cell": {"C": 62, "Si": 38}, "density_g_per_cm3": 2.567, "youngs_modulus_gpa": 246.307, "mean_coordination": 3.7, "mean_bond_length_angstrom": 1.837, "formation_energy_ev_per_atom": 0.41, "pressure_gpa": -7.189, "bulk_modulus_gpa": 137.697, "shear_modulus_gpa": 102.468, "hse06_gap_between_levels_at_gamma_ev": 0.525, "failures": ["It gave no response to a field. Its gap in r²SCAN is under 0.25 eV, which is too narrow for a finite field."], "structure_from_the_learned_potential": {"cubic_cell_side_angstrom": 10.544, "positions_angstrom": {"C": [[2.36, 9.732, 2.574], [6.988, 6.126, 3.956], [1.596, 4.286, 0.235], [7.897, 4.978, 1.521], [3.29, 7.097, 1.322], [9.389, 8.731, 7.992], [2.658, 3.907, 9.528], [6.522, 7.79, 9.343], [10.129, 5.629, 9.546], [5.786, 3.421, 10.488], [5.895, 8.922, 10.261], [9.215, 9.551, 4.791], [1.854, 6.593, 9.967], [10.202, 1.054, 2.999], [1.612, 7.456, 8.915], [1.376, 8.728, 3.122], [6.519, 10.036, 4.11], [0.465, 1.517, 1.767], [3.652, 9.639, 2.973], [10.005, 4.131, 2.68], [7.725, 7.343, 6.562], [3.66, 1.518, 1.239], [1.584, 5.762, 4.652], [4.387, 8.746, 7.806], [4.051, 1.076, 8.86], [3.197, 6.59, 0.067], [8.703, 4.862, 2.754], [8.213, 5.334, 3.995], [1.066, 0.562, 7.249], [3.742, 4.781, 9.028], [6.601, 5.649, 1.596], [1.333, 0.131, 10.158], [0.001, 0.098, 9.926], [7.584, 0.902, 7.013], [6.217, 6.313, 2.742], [1.912, 3.45, 8.277], [2.778, 3.331, 7.035], [8.997, 1.056, 7.365], [0.458, 7.337, 6.236], [8.345, 4.214, 7.198], [8.746, 0.608, 2.335], [5.51, 8.817, 4.745], [8.919, 7.569, 1.074], [5.374, 2.858, 6.348], [3.16, 2.792, 4.098], [9.04, 2.761, 10.524], [4.221, 8.499, 3.804], [5.814, 0.775, 3.416], [2.153, 4.248, 1.652], [6.611, 10.294, 7.484], [4.232, 5.979, 9.705], [3.76, 0.449, 5.881], [0.17, 3.215, 5.415], [7.149, 6.312, 9.485], [0.571, 3.191, 8.247], [8.06, 2.198, 4.596], [1.77, 8.295, 6.136], [5.459, 5.976, 6.91], [8.553, 8.275, 2.002], [5.514, 9.055, 1.037], [0.911, 5.57, 10.278], [0.481, 6.093, 5.515]], "Si": [[7.969, 0.389, 5.24], [10.488, 7.199, 8.286], [9.566, 1.03, 0.642], [1.981, 0.578, 1.304], [9.567, 3.827, 8.92], [8.163, 9.558, 3.184], [9.313, 8.239, 6.144], [6.325, 7.075, 5.419], [4.011, 1.835, 7.143], [5.052, 9.699, 6.342], [8.649, 6.108, 0.051], [7.381, 3.181, 0.855], [7.328, 1.816, 2.877], [10.078, 10.398, 8.164], [2.041, 3.615, 5.3], [1.846, 10.305, 5.796], [1.487, 7.286, 1.941], [9.806, 2.607, 3.982], [10.527, 2.074, 6.916], [7.297, 5.759, 7.588], [9.502, 4.781, 5.627], [2.306, 0.21, 8.618], [5.029, 7.141, 8.335], [1.083, 5.188, 2.855], [0.321, 10.1, 4.032], [2.472, 7.674, 4.502], [4.89, 7.615, 2.247], [5.834, 5.25, 10.465], [4.525, 1.738, 4.696], [5.273, 10.127, 8.856], [0.098, 3.246, 1.103], [2.569, 8.566, 7.859], [7.533, 8.637, 7.966], [7.222, 2.695, 6.334], [4.22, 2.442, 10.201], [4.438, 4.372, 7.175], [4.802, 0.123, 1.98], [3.094, 2.928, 2.358]]}}, "structure_relaxed_by_dft": {"cubic_cell_side_angstrom": 10.544, "positions_angstrom": {"C": [[2.342, 9.705, 2.558], [6.958, 6.082, 3.97], [1.573, 4.325, 0.218], [7.909, 5.02, 1.524], [3.273, 7.091, 1.308], [9.402, 8.731, 7.979], [2.543, 4.033, 9.473], [6.529, 7.79, 9.342], [10.124, 5.67, 9.584], [5.853, 3.411, 10.464], [5.903, 8.918, 10.282], [9.218, 9.565, 4.789], [1.863, 6.632, 9.927], [10.2, 1.058, 2.997], [1.629, 7.424, 8.83], [1.345, 8.704, 3.085], [6.518, 10.027, 4.125], [0.485, 1.52, 1.756], [3.623, 9.624, 3.008], [10.004, 4.153, 2.671], [7.735, 7.329, 6.551], [3.68, 1.516, 1.268], [1.632, 5.693, 4.692], [4.393, 8.743, 7.803], [4.064, 1.077, 8.874], [3.206, 6.609, 0.045], [8.704, 4.87, 2.752], [8.198, 5.302, 4.008], [1.082, 0.574, 7.241], [3.706, 4.767, 9.044], [6.592, 5.633, 1.598], [1.353, 0.142, 10.158], [0.003, 0.088, 9.918], [7.57, 0.911, 7.004], [6.175, 6.26, 2.758], [1.871, 3.483, 8.268], [2.764, 3.339, 7.04], [9.017, 1.065, 7.355], [0.46, 7.364, 6.16], [8.355, 4.219, 7.217], [8.745, 0.618, 2.357], [5.493, 8.792, 4.759], [8.876, 7.6, 1.057], [5.358, 2.877, 6.337], [3.175, 2.825, 4.104], [9.05, 2.763, 10.543], [4.197, 8.472, 3.818], [5.813, 0.772, 3.436], [2.152, 4.242, 1.65], [6.62, 10.282, 7.481], [4.236, 5.971, 9.708], [3.76, 0.444, 5.888], [0.184, 3.221, 5.404], [7.157, 6.3, 9.471], [0.533, 3.224, 8.219], [8.066, 2.225, 4.611], [1.781, 8.292, 6.091], [5.457, 5.97, 6.925], [8.525, 8.268, 2.021], [5.497, 9.051, 1.052], [0.898, 5.663, 10.348], [0.482, 6.096, 5.501]], "Si": [[7.979, 0.41, 5.259], [10.477, 7.181, 8.269], [9.579, 1.009, 0.65], [1.984, 0.563, 1.299], [9.552, 3.826, 8.95], [8.147, 9.564, 3.196], [9.317, 8.248, 6.133], [6.296, 7.06, 5.438], [4.006, 1.834, 7.152], [5.063, 9.692, 6.342], [8.639, 6.133, 0.043], [7.422, 3.169, 0.882], [7.321, 1.829, 2.913], [10.097, 10.409, 8.154], [2.043, 3.667, 5.295], [1.871, 10.304, 5.784], [1.441, 7.235, 1.914], [9.811, 2.613, 3.976], [10.517, 2.072, 6.892], [7.309, 5.764, 7.584], [9.504, 4.765, 5.641], [2.317, 0.204, 8.618], [5.043, 7.15, 8.344], [1.092, 5.175, 2.87], [0.333, 10.096, 4.023], [2.474, 7.614, 4.494], [4.861, 7.581, 2.257], [5.85, 5.243, 10.438], [4.517, 1.752, 4.702], [5.285, 10.115, 8.852], [0.147, 3.259, 1.105], [2.575, 8.576, 7.815], [7.543, 8.633, 7.951], [7.219, 2.695, 6.354], [4.379, 2.341, 10.256], [4.424, 4.354, 7.174], [4.786, 0.105, 2.022], [3.09, 2.94, 2.361]]}}, "run_times": ["melt and quenches on learned NEPs in LAMMPS, and an anneal on PET-MAD-S 1.6, 6 runs (100 atoms): 4,078 to 6,908 s each on 4 vCPUs (AMD EPYC).", "r²SCAN+rVV10 relaxation in VASP, 6 runs (100 atoms): 266 to 499 s each on 16 vCPUs (AMD EPYC, Intel Xeon).", "r²SCAN response to a field in VASP, 3 runs (100 atoms): 971 to 2,431 s each on 16 vCPUs (AMD EPYC, Intel Xeon).", "r²SCAN+rVV10 force constants in VASP, 3 runs (100 atoms): 642 to 882 s each on 16 vCPUs (AMD EPYC).", "r²SCAN+rVV10 elastic constants in VASP, 6 runs (100 atoms): 564 to 854 s each on 16 vCPUs (AMD EPYC, Intel Xeon).", "HSE06 levels in VASP, 4 runs (100 atoms): 52 to 94 s each on 16 vCPUs (AMD EPYC, Intel Xeon).", "r²SCAN optical spectrum in VASP, 4 runs (100 atoms): 338 to 485 s each on 16 vCPUs (AMD EPYC, Intel Xeon).", "r²SCAN response to a field in VASP, with no result: 65 s on 16 vCPUs (AMD EPYC)."]}